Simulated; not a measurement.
{"formula": "Rb3KMn2Cl8", "space_group": "P-3m1", "property": "effective masses", "method": {"name": "r²SCAN+U+rVV10 without spin–orbit coupling or phonons, as the bare bands' conductivity masses, averaged over each edge's carriers at 300 K", "program": "The DFT code and BoltzTraP2 26.3.1"}, "notes": ["A carrier's mass is the harmonic mean over directions.", "The distance to the next band is the least at one k-point, among the states within 0.1 eV of the edge.", "Spin–orbit coupling splits a degenerate valence top, and can make the holes' density-of-states mass lighter.", "The moments are held in their order, which a real crystal may have lost at 300 K. Another order, even of nearly the same energy, can halve or double a heavy mass.", "Values are capped at 50 mₑ. A heavier mass is only rough, and the interpolation's noise can make it far too light.", "These masses can depend strongly on the U, and with the same U two codes differed by a quarter in one of our tests. Real carriers in such a crystal may hop as small polarons, which are left out.", "The remaining notes are on the crystal's structure and ground state.", "In our tests on five chlorides and bromides, the gap in r²SCAN with a U was up to 1.5 eV too narrow.", "r²SCAN+U+rVV10 can choose the wrong magnetic order, or give one to a crystal that really has none."], "caution": "Some of these results are doubtful; see the notes after them.", "structure": {"cell": {"a": 7.461, "c": 9.326}, "sites": [["Rb", "1a", 0, 0, 0], ["Rb", "2d", "1/3", "2/3", 0.3975], ["K", "1b", 0, 0, 0.5], ["Mn", "2d", "1/3", "2/3", 0.8199], ["Cl", "2d", "1/3", "2/3", 0.0663], ["Cl", "6i", 0.1704, 0.8296, 0.7037]], "relaxed_in": "r²SCAN+U+rVV10 (U = 1.7 eV on Mn)", "starting_structure": "a calculated one from the Alexandria database"}, "values": {"electron_mass_mₑ": 0.53, "electron_masses_by_direction_mₑ": {"in the ab plane": 0.52, "along c": 0.54}, "electron_density_of_states_mass_mₑ": 0.51, "effective_density_of_conduction_states_at_300_K_per_cm3": 9.2e+18, "conduction_bottom_at": "Γ", "distance_to_the_next_conduction_band_of_its_spin_eV": 0.54, "hole_mass_mₑ": 8.8, "hole_masses_by_direction_mₑ": {"in the ab plane": 5.9, "along c": "over 50"}, "hole_density_of_states_mass_mₑ": 13, "effective_density_of_valence_states_at_300_K_per_cm3": 1.1e+21, "valence_top_at": "Γ", "distance_to_the_next_valence_band_of_its_spin_eV": 0.0}, "ground_state": {"method": "r²SCAN+U+rVV10", "program": "dft", "energy_above_hull_meV_per_atom": 90, "magnetic_order": "antiferromagnetic", "kind_of_order_is_decided_in_this_method": false}, "notes_on_the_results": {"notes": ["Holes, whose edge lies at Γ: 5.88 mₑ in the ab plane and 5900 along c, with a harmonic mean of 8.82. Their density-of-states mass, with all bands and valleys, is 12.5 mₑ. Two bands of one spin meet at the edge, to within 5 meV.", "The remaining notes are on the crystal's structure and ground state.", "The magnetic order is undecided, since the lowest states are too close to rank with confidence.", "The gap depends on the order: in r²SCAN+U+rVV10 and on the same k-points, another state, with a net moment of 10.0 μB per formula unit, has a gap that is 0.08 eV narrower."], "on_the_method": {"known_error": "We have no test on magnets or on bands as narrow as its holes', whose masses depend strongly on the functional and the U, and whose real carriers often hop as small polarons."}}, "run_times": {"this_property": ["r²SCAN+U+rVV10 single point with band energies, 6 runs (14 atoms, 100 k-points, spin-polarised): from 13 s (bands at 1 k-point) to 2.3 min (bands at 320 k-points) on 16 vCPUs (Intel Xeon), summing to 6.2 min.", "BoltzTraP2, band interpolation and Boltzmann transport (14 atoms, 8 bands, 172 irreducible k-points): 3 s on 4 vCPUs (AMD EPYC).", "Together these used 1.7 vCPU-hours."]}}